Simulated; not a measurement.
{"stack_from_the_bottom_up": "Ir(111) | 7 atomic planes of Ti-terminated TiN(111) | Ir(111)", "subject": "The electrical resistance and the adhesion of a thin crystalline layer between two conductors, as at the floor of a via in a chip's wiring.", "series": ["Conductors on both sides of 7 atomic planes of Ti-terminated TiN(111) (what changes is the conductor, and with it the match of the lattices)", "Liners between two crystals of Ir(111) (what changes is the liner, which is one sheet, a film of about 1 nm, or a few such films)"], "method": {"structure": "Plane-wave PAW r²SCAN in our DFT code, at 0 K, with a smooth cutoff centred on 570 eV and no spin–orbit coupling. The slab has 251 atoms and 102 Å², with vacuum beyond it and a dipole correction. Its crystals share one plane lattice, at which each bulk was relaxed along the normal. Each lead's outer planes keep that bulk's spacing, and the upper ones move as one block. The rest was relaxed with 8 k-points in the plane and 0.2 eV of Gaussian smearing, without spin.", "search": "The learned potentials PET-MAD-XS and PET-MAD proposed forms, in 360 relaxations and short anneals. Those varied each crystal's translation and twin, and the number of each lead's atoms at its face (by whole formula units), which come from or go to its bulk. 2 of 2 independent searches ended within 0.01 J/m² of PET-MAD's lowest. r²SCAN relaxed 4 forms, and the lowest that kept both leads' crystals whole is given. The faces, their terminations and orientation, and the repeat were chosen, and not searched. The interfaces were kept sharp, so mixing and reaction weren't tried.", "resistance": "Landauer transmission at zero bias between two semi-infinite perfect crystals, from plane-wave PAW DFT in our DFT code, in r²SCAN, PBEsol and LAK (the meta-GGA of Lebeda, Aschebrock and Kümmel), all on one structure. The junction's potential comes from a slab of 411 atoms, with about 15 Å or more of each crystal, k-points that span 38 Å or more, a Gaussian smearing of 0.1 eV and no search for lower electronic states. Each crystal's potential comes from a bulk run of its own. The plane waves fade out smoothly around 570 eV in r²SCAN, 480 eV in PBEsol and 570 eV in LAK. The conductance per area, G, is averaged over the electrons' energies at 300 K, with the atoms at rest, and is summed over 52 inequivalent k-points in r²SCAN, on a fixed mesh of 10×10. With G₁ and G₂ the perfect crystals' ballistic conductances, the specific resistance is 1/G − (1/G₁ + 1/G₂)/2, a formula that takes the arriving electrons' directions to be randomised. 1 fΩ m² is 10⁻¹⁵ Ω m².", "adhesion": "The work of adhesion parts two materials. A bare lead is left with a perfect, pure face, for which any atoms come from or go to its bulk, and a film stays on its other side. The stack has the same layers from both ends, so only its upper side was parted. Each half keeps the stack's plane lattice, and was shaken and relaxed by r²SCAN, with no search for reconstructions. The energies are single points with 16 k-points and 0.15 eV of smearing, extrapolated to none, each with a search for lower electronic states, which tries other magnetic orders in r²SCAN only. PBEsol and RPBE use r²SCAN's structures, scaled evenly to their own mean volume of the two leads."}, "checks_and_errors": {"resistance": "This method missed its lab check. On sharp joins of 27 pairs of elemental metals, the main method differed from the resistances measured in cold, mostly sputtered multilayers by a factor of 1.8 on average, with 16 too high, and several off by over threefold. A magnet counted by a quarter of the sum of its two spins' resistances. Without the 4 pairs that mix most in those samples the mean factor was 1.6. Where two pairs' measurements differ by over 75%, it ordered them rightly 83% of the time. Through a layer of h-BN it was many orders of magnitude under the one measurement, whose transferred sheet may not have been in clean contact. We found no usable measurement for a conducting liner, a residue or a compound's join. As a second code, SIESTA with TBtrans repeated 88 of our smaller junctions in PBEsol, on the same structures and by the same formula. Of those, 53 had a liner or residue, and 81 were drawn at random. It gave no result on 2 more. It hadn't finished 2 more. Our DFT code's whole resistance differed from SIESTA's by a median 1.9%, and by at most 17%.", "adhesion": "Works of adhesion missed our lab check, on 12 similar pairs, nearly all with Cu. Clean cells at 0 K differed from the measurements, most of which were made hot, by 99% of their size on average (10 too high).", "our_tests_of_these_stacks": "In 12 stacks, longer leads with refined k-points moved the resistance by under 4%, but by 9% through graphene. In eight, denser k-points moved the work by under 1%. Relaxing 4 Å more of each lead moved the work by up to 3%, and the resistance by up to 4% in six joins and by 5, 9 and 21% through three crystalline films. In 11 such stacks drawn at random, a search of twice the effort from another seed found a form over 0.01 J/m² lower once, by 0.08 J/m². The match matters more: Mo(001) | TiN(001) | Mo(001) had about three times the resistance and twice the adhesion with Mo[100] along TiN[110], atom for atom, as with their cube axes aligned, at 8:9 cells.", "limits": "The film has no vacancies or grain boundaries, and its atoms are at rest, so it lacks a real film's own resistivity, and its resistance needn't rise with its thickness. A real liner is often amorphous, off its formula or oxidised. A small repeat has no widely spaced misfit dislocations, and fixes the crystals' orientation and strain."}, "layers_in_r²SCAN": {"lower Ir": {"crystal": "fcc", "surface_cells": 16, "principal_strains_in_the_plane_percent": [-0.3, -0.3], "strain_along_the_normal_percent": 0.1}, "TiN": {"crystal": "rock salt", "surface_cells": 13, "principal_strains_in_the_plane_percent": [0.5, 0.5], "height_from_its_lowest_atom_to_its_highest_A": 7.24, "mean_and_largest_distance_of_an_atom_from_its_crystal's_site_A": [0.05, 0.14], "least_angle_between_its_closest_rows_of_metal_atoms_and_those_of_the_crystal_below_deg": 14}, "upper Ir": {"crystal": "fcc", "surface_cells": 16, "principal_strains_in_the_plane_percent": [-0.3, -0.3], "strain_along_the_normal_percent": 0.1, "least_angle_between_its_closest_rows_of_metal_atoms_and_those_of_the_crystal_below_deg": 14, "orientation": "the lower lead's, turned by 180° about the normal"}, "atoms_added_to_the_lower_and_the_upper_lead's_perfect_face": [0, 0]}, "resistance": {"by_method": {"r²SCAN": {"specific_resistance_fOhm_m2": 1.8, "conductance_per_fOhm_m2": 0.4279, "perfect_crystal's_ballistic_conductance_per_fOhm_m2": 1.88, "percent_of_channels_reflected": 77.2, "change_in_the_resistance_on_every_other_k_point_percent": -1.0}, "PBEsol": {"specific_resistance_fOhm_m2": 1.76, "conductance_per_fOhm_m2": 0.438, "perfect_crystal's_ballistic_conductance_per_fOhm_m2": 1.9, "percent_of_channels_reflected": 77.0, "change_in_the_resistance_on_every_other_k_point_percent": -0.8}, "LAK": {"specific_resistance_fOhm_m2": 1.85, "conductance_per_fOhm_m2": 0.4182, "perfect_crystal's_ballistic_conductance_per_fOhm_m2": 1.85, "percent_of_channels_reflected": 77.4, "change_in_the_resistance_on_every_other_k_point_percent": -1.3}, "PBEsol+SOC": {"no_result": "It ran out of memory."}}, "range_across_methods_as_percent_of_their_mean": 5.2, "what_it_adds_to_a_via_of_10_by_10_nm_in_r²SCAN_ohm": 18.0}, "adhesion": {"TiN | upper Ir": {"work_of_adhesion_J_m2": {"r²SCAN": 5.82, "PBEsol": 5.88, "RPBE": 4.97}, "work_functions_of_the_parted_faces_in_r²SCAN_eV": {"lower half": 4.53, "upper half": 5.57}}}, "with_copper_for_comparison": {"Cu(111) | 7 atomic planes of Ti-terminated TiN(111) | Cu(111)": {"specific_resistance_fOhm_m2": {"r²SCAN": 3.88, "PBEsol": 3.66, "LAK": 4.08}, "work_of_adhesion_J_m2": {"r²SCAN": 3.7, "PBEsol": 3.89, "RPBE": 3.01}}}, "bonds_and_charges_in_r²SCAN": {"lower Ir | TiN": {"spacing_of_the_two_first_layers_A": 2.21, "their_ranges_of_heights_A": [0.21, 0.03], "pairs_of_the_two_materials": {"Ir-N": {"shortest_A": 3.36}, "Ir-Ti": {"shortest_A": 2.41, "within_3.43_A": {"per_nm2": 43.2, "mean_A": 2.83}}}, "atoms_at_the_interface": {"lower Ir": {"Ir": {"atoms": 16, "mean_bader_charge_e": -0.52}}, "TiN": {"Ti": {"atoms": 13, "mean_bader_charge_e": 1.59}}}}, "TiN | upper Ir": {"spacing_of_the_two_first_layers_A": 2.21, "their_ranges_of_heights_A": [0.04, 0.2], "pairs_of_the_two_materials": {"N-Ir": {"shortest_A": 3.37}, "Ti-Ir": {"shortest_A": 2.4, "within_3.43_A": {"per_nm2": 43.2, "mean_A": 2.83}}}, "atoms_at_the_interface": {"TiN": {"Ti": {"atoms": 13, "mean_bader_charge_e": 1.59}}, "upper Ir": {"Ir": {"atoms": 16, "mean_bader_charge_e": -0.53}}}}, "the leads' deeper relaxed planes": {"lower Ir": {"Ir": {"atoms": 32, "mean_bader_charge_e": 0.0}}, "upper Ir": {"Ir": {"atoms": 32, "mean_bader_charge_e": 0.0}}}, "net_bader_charge_e_per_nm2": {"lower Ir": -8.2, "TiN": 16.5, "upper Ir": -8.2}}, "notes": ["r²SCAN found moments of up to 0.7 μB in the lower half, counting the slab's far faces.", "PBEsol found moments of up to 0.6 μB in the lower half, counting the slab's far faces.", "RPBE found moments of up to 0.6 μB in the lower half, counting the slab's far faces."], "structure": {"about": "The relaxed slab. Its first 32 atoms and its next 32 are perfect crystal, which the lower and the upper lead continue.", "cell_A": [[10.8468, 0.0, 0.0], [-5.4234, 9.3936, 0.0], [0.0, 0.0, 43.0]], "atoms_A": [["Ir", 5.423, 3.131, 8.723], ["Ir", 4.068, 5.48, 8.723], ["Ir", 2.712, 7.828, 8.723], ["Ir", 6.779, 0.783, 8.723], ["Ir", 8.135, 3.131, 8.723], ["Ir", 6.779, 5.48, 8.723], ["Ir", 5.423, 7.828, 8.723], ["Ir", 9.491, 0.783, 8.723], ["Ir", 0.0, 3.131, 8.723], ["Ir", -1.356, 5.48, 8.723], ["Ir", -2.712, 7.828, 8.723], ["Ir", 1.356, 0.783, 8.723], ["Ir", 2.712, 3.131, 8.723], ["Ir", 1.356, 5.48, 8.723], ["Ir", 0.0, 7.828, 8.723], ["Ir", 4.068, 0.783, 8.723], ["Ir", 4.068, 3.914, 6.5], ["Ir", 2.712, 6.262, 6.5], ["Ir", 1.356, 8.611, 6.5], ["Ir", 5.423, 1.566, 6.5], ["Ir", 6.779, 3.914, 6.5], ["Ir", 5.423, 6.262, 6.5], ["Ir", 4.068, 8.611, 6.5], ["Ir", 8.135, 1.566, 6.5], ["Ir", -1.356, 3.914, 6.5], ["Ir", -2.712, 6.262, 6.5], ["Ir", -4.068, 8.611, 6.5], ["Ir", 0.0, 1.566, 6.5], ["Ir", 1.356, 3.914, 6.5], ["Ir", 0.0, 6.262, 6.5], ["Ir", -1.356, 8.611, 6.5], ["Ir", 2.712, 1.566, 6.5], ["Ir", 1.401, 8.349, 33.734], ["Ir", 2.757, 6.001, 33.734], ["Ir", 4.113, 3.652, 33.734], ["Ir", 5.468, 1.304, 33.734], ["Ir", -1.311, 8.349, 33.734], ["Ir", 0.045, 6.001, 33.734], ["Ir", 1.401, 3.652, 33.734], ["Ir", 2.757, 1.304, 33.734], ["Ir", -4.023, 8.349, 33.734], ["Ir", -2.667, 6.001, 33.734], ["Ir", -1.311, 3.652, 33.734], ["Ir", 0.045, 1.304, 33.734], ["Ir", 4.113, 8.349, 33.734], ["Ir", 5.468, 6.001, 33.734], ["Ir", 6.824, 3.652, 33.734], ["Ir", 8.18, 1.304, 33.734], ["Ir", 0.045, 9.132, 35.957], ["Ir", 1.401, 6.783, 35.957], ["Ir", 2.757, 4.435, 35.957], ["Ir", 4.113, 2.086, 35.957], ["Ir", -2.667, 9.132, 35.957], ["Ir", -1.311, 6.783, 35.957], ["Ir", 0.045, 4.435, 35.957], ["Ir", 1.401, 2.086, 35.957], ["Ir", 5.468, 9.132, 35.957], ["Ir", 6.824, 6.783, 35.957], ["Ir", 8.18, 4.435, 35.957], ["Ir", 9.536, 2.086, 35.957], ["Ir", 2.757, 9.132, 35.957], ["Ir", 4.113, 6.783, 35.957], ["Ir", 5.468, 4.435, 35.957], ["Ir", 6.824, 2.086, 35.957], ["Ir", 9.54, 0.731, 15.426], ["Ir", 8.166, 3.084, 15.434], ["Ir", 6.756, 5.495, 15.492], ["Ir", 5.466, 7.84, 15.468], ["Ir", 1.45, 0.793, 15.394], ["Ir", 0.034, 3.076, 15.293], ["Ir", -1.398, 5.403, 15.433], ["Ir", -2.7, 7.801, 15.47], ["Ir", 4.096, 0.864, 15.415], ["Ir", 2.703, 3.2, 15.282], ["Ir", 1.276, 5.446, 15.327], ["Ir", -0.049, 7.832, 15.447], ["Ir", 6.795, 0.784, 15.472], ["Ir", 5.412, 3.201, 15.429], ["Ir", 4.023, 5.541, 15.423], ["Ir", 2.644, 7.806, 15.442], ["Ir", 8.138, 1.539, 13.146], ["Ir", 6.782, 3.903, 13.166], ["Ir", 5.412, 6.28, 13.166], ["Ir", 4.053, 8.602, 13.157], ["Ir", 0.015, 1.524, 13.12], ["Ir", -1.366, 3.874, 13.134], ["Ir", -2.72, 6.249, 13.166], ["Ir", -4.043, 8.608, 13.161], ["Ir", 2.747, 1.586, 13.118], ["Ir", 1.34, 3.916, 13.09], ["Ir", -0.038, 6.268, 13.135], ["Ir", -1.344, 8.629, 13.158], ["Ir", 5.446, 1.578, 13.142], ["Ir", 4.078, 3.95, 13.123], ["Ir", 2.671, 6.28, 13.137], ["Ir", 1.341, 8.619, 13.146], ["Ir", 6.789, 2.352, 10.924], ["Ir", 5.433, 4.705, 10.927], ["Ir", 4.065, 7.041, 10.929], ["Ir", 8.136, -0.009, 10.924], ["Ir", -1.352, 2.334, 10.919], ["Ir", -2.711, 4.696, 10.929], ["Ir", -4.068, 7.044, 10.935], ["Ir", -5.42, 9.376, 10.922], ["Ir", 1.36, 2.343, 10.91], ["Ir", -0.012, 4.698, 10.912], ["Ir", -1.369, 7.051, 10.928], ["Ir", 2.714, 0.003, 10.925], ["Ir", 4.081, 2.362, 10.915], ["Ir", 2.71, 4.705, 10.913], ["Ir", 1.34, 7.049, 10.92], ["Ir", 5.421, 0.007, 10.924], ["Ti", 0.548, 0.6, 17.623], ["Ti", 8.5, 1.356, 17.624], ["Ti", 5.645, 1.986, 17.615], ["Ti", 2.722, 2.643, 17.623], ["Ti", -0.267, 3.591, 17.631], ["Ti", 7.711, 4.257, 17.624], ["Ti", 4.856, 4.895, 17.63], ["Ti", 2.015, 5.709, 17.62], ["Ti", -1.003, 6.431, 17.618], ["Ti", -3.964, 7.101, 17.638], ["Ti", 4.0, 7.843, 17.611], ["Ti", 1.09, 8.566, 17.626], ["Ti", -1.888, 9.207, 17.613], ["N", 1.014, 2.304, 18.735], ["N", 8.973, 3.031, 18.789], ["N", 6.083, 3.699, 18.798], ["N", 3.156, 4.403, 18.741], ["N", 0.263, 5.224, 18.759], ["N", -2.684, 5.928, 18.781], ["N", 5.225, 6.601, 18.782], ["N", 2.323, 7.359, 18.81], ["N", -0.603, 8.091, 18.812], ["N", -3.577, 8.796, 18.774], ["N", 9.772, 0.123, 18.812], ["N", 6.894, 0.839, 18.833], ["N", 3.979, 1.527, 18.795], ["Ti", 2.286, 1.073, 19.974], ["Ti", -0.626, 1.814, 19.976], ["Ti", 7.325, 2.531, 19.992], ["Ti", 4.399, 3.236, 19.976], ["Ti", 1.477, 3.974, 19.945], ["Ti", -1.446, 4.718, 19.992], ["Ti", 6.487, 5.414, 20.006], ["Ti", 3.567, 6.132, 19.989], ["Ti", 0.646, 6.873, 19.983], ["Ti", -2.288, 7.596, 20.002], ["Ti", 5.624, 8.299, 20.002], ["Ti", 2.718, 9.027, 19.995], ["Ti", 5.225, 0.366, 19.987], ["N", 2.719, 2.766, 21.203], ["N", -0.19, 3.501, 21.211], ["N", 7.743, 4.215, 21.234], ["N", 4.813, 4.923, 21.221], ["N", 1.89, 5.66, 21.218], ["N", -1.028, 6.398, 21.23], ["N", -3.96, 7.103, 21.231], ["N", 3.966, 7.817, 21.244], ["N", 1.052, 8.557, 21.252], ["N", -1.879, 9.28, 21.228], ["N", 0.623, 0.598, 21.223], ["N", 8.568, 1.324, 21.249], ["N", 5.65, 2.045, 21.238], ["Ti", 3.971, 1.566, 22.471], ["Ti", 1.051, 2.287, 22.461], ["Ti", 9.001, 3.02, 22.474], ["Ti", 6.073, 3.734, 22.468], ["Ti", 3.139, 4.449, 22.461], ["Ti", 0.223, 5.192, 22.462], ["Ti", -2.697, 5.906, 22.455], ["Ti", 5.222, 6.599, 22.468], ["Ti", 2.293, 7.348, 22.493], ["Ti", -0.631, 8.084, 22.471], ["Ti", -3.548, 8.786, 22.465], ["Ti", 9.815, 0.104, 22.488], ["Ti", 6.904, 0.855, 22.504], ["N", 4.389, 3.256, 23.637], ["N", 1.474, 3.968, 23.625], ["N", -1.418, 4.708, 23.673], ["N", 6.483, 5.398, 23.681], ["N", 3.527, 6.094, 23.655], ["N", 0.615, 6.892, 23.689], ["N", -2.306, 7.609, 23.682], ["N", 5.616, 8.271, 23.695], ["N", 2.713, 9.023, 23.738], ["N", 5.202, 0.416, 23.675], ["N", 2.297, 1.092, 23.638], ["N", -0.565, 1.8, 23.659], ["N", 7.363, 2.527, 23.706], ["Ti", 5.665, 2.157, 24.835], ["Ti", 2.725, 2.782, 24.811], ["Ti", -0.161, 3.475, 24.84], ["Ti", 7.775, 4.239, 24.84], ["Ti", 4.795, 4.937, 24.85], ["Ti", 1.808, 5.621, 24.828], ["Ti", -1.075, 6.404, 24.841], ["Ti", -3.955, 7.073, 24.843], ["Ti", 3.936, 7.729, 24.835], ["Ti", 0.965, 8.602, 24.826], ["Ti", -1.882, 9.308, 24.85], ["Ti", 0.699, 0.538, 24.841], ["Ti", 8.674, 1.316, 24.833], ["Ir", 5.467, 6.086, 27.003], ["Ir", 6.739, 3.646, 27.022], ["Ir", 8.105, 1.296, 27.166], ["Ir", 4.135, 8.445, 27.116], ["Ir", 2.816, 6.005, 27.059], ["Ir", 4.089, 3.616, 26.999], ["Ir", 5.438, 1.237, 27.092], ["Ir", 1.459, 8.307, 27.161], ["Ir", 0.088, 5.942, 27.022], ["Ir", 1.429, 3.662, 26.983], ["Ir", 2.736, 1.32, 26.998], ["Ir", -1.234, 8.285, 27.016], ["Ir", -2.676, 5.988, 26.97], ["Ir", -1.391, 3.617, 27.016], ["Ir", 0.014, 1.376, 27.066], ["Ir", -3.976, 8.4, 27.006], ["Ir", 4.139, 6.814, 29.319], ["Ir", 5.463, 4.46, 29.301], ["Ir", 6.781, 2.096, 29.343], ["Ir", 2.763, 9.136, 29.368], ["Ir", 1.413, 6.751, 29.332], ["Ir", 2.769, 4.436, 29.296], ["Ir", 4.099, 2.071, 29.299], ["Ir", 0.053, 9.092, 29.338], ["Ir", -1.312, 6.757, 29.31], ["Ir", 0.022, 4.427, 29.294], ["Ir", 1.395, 2.097, 29.297], ["Ir", -2.647, 9.111, 29.299], ["Ir", 6.837, 6.794, 29.305], ["Ir", 8.151, 4.444, 29.307], ["Ir", 9.502, 2.101, 29.329], ["Ir", 5.497, 9.157, 29.33], ["Ir", 2.763, 7.563, 31.545], ["Ir", 4.11, 5.223, 31.531], ["Ir", 5.451, 2.876, 31.536], ["Ir", 6.819, 0.521, 31.547], ["Ir", 0.048, 7.548, 31.54], ["Ir", 1.403, 5.204, 31.532], ["Ir", 2.755, 2.869, 31.526], ["Ir", 4.115, 0.517, 31.534], ["Ir", -2.659, 7.565, 31.529], ["Ir", -1.313, 5.209, 31.529], ["Ir", 0.042, 2.868, 31.531], ["Ir", 1.414, 0.53, 31.532], ["Ir", 5.48, 7.577, 31.535], ["Ir", 6.817, 5.224, 31.53], ["Ir", 8.165, 2.875, 31.539], ["Ir", 9.543, 0.528, 31.546]]}, "run_times": ["r²SCAN relaxation of a bulk crystal, in our DFT code (1 atoms): 6 s on 8 vCPUs (AMD EPYC).", "r²SCAN relaxation of a bulk crystal, in our DFT code (2 atoms): 4 s on 16 vCPUs (AMD EPYC).", "r²SCAN relaxation of the bulk crystals on their common plane lattice, in our DFT code (2 atoms): 33 s on 16 vCPUs (AMD EPYC).", "search for the stack's forms with the learned potentials PET-MAD-XS and PET-MAD, 2 runs (251 atoms): 1,072 to 1,117 s each on 16 vCPUs (AMD EPYC, Intel Xeon).", "r²SCAN relaxation of the stack, in our DFT code, 4 runs (250 to 251 atoms): 70 to 122 s each on one H200.", "r²SCAN single point of a strained bulk crystal, in our DFT code (1 atoms): 18 s on 16 vCPUs (AMD EPYC).", "r²SCAN single point, in our DFT code, 4 runs (80 to 251 atoms): 125 to 429 s each on one H200.", "r²SCAN relaxation of one of the parted halves, in our DFT code, 3 runs (80 to 171 atoms): 16 to 98 s each on one H200.", "PBEsol relaxation of a bulk crystal, in our DFT code (1 atoms): 5 s on 8 vCPUs (AMD EPYC).", "PBEsol single point, in our DFT code, 3 runs (80 to 251 atoms): 31 to 95 s each on one H200.", "RPBE relaxation of a bulk crystal, in our DFT code (1 atoms): 5 s on 8 vCPUs (AMD EPYC).", "RPBE single point, in our DFT code, 3 runs (80 to 251 atoms): 32 to 99 s each on one H200.", "r²SCAN transmission in our DFT code (411 atoms): 288 s on one H200.", "PBEsol transmission in our DFT code (411 atoms): 206 s on one H200.", "LAK transmission in our DFT code (411 atoms): 278 s on one H200.", "transmission in our DFT code, with no result as it ran out of memory: 262 s on one H200.", "PBEsol+SOC transmission in our DFT code, in which at least one calculation stopped for want of memory, 2 runs: 3 s each on 32 vCPUs (AMD EPYC, Intel Xeon)."]}